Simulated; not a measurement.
{"formula": "TlUO2(HSeO3)(SeO3)", "space_group": "P2_1/c", "property": "a calculation that gave no result", "of": {"calculation": "Bader's analysis"}, "method": {"name": "Bader's analysis, for the crystal as relaxed in r²SCAN", "program": "dft"}, "notes": ["The remaining notes are on the crystal's structure and ground state.", "Where empty 5f levels set the gap, that in r²SCAN can be far narrower than a hybrid functional's, and we haven't tested it against measurement.", "With spin–orbit coupling a gap in r²SCAN is usually too narrow, so it needn't be nearer the real one than the gap without."], "caution": "The crystal's structure or ground state is in some doubt; see the notes after the results.", "structure": {"cell": {"a": 8.458, "b": 10.281, "c": 12.395, "beta": 126.98}, "sites": [["Tl", "4e", 0.232, 0.0559, 0.453], ["U", "4e", 0.3098, 0.7106, 0.6849], ["H", "4e", 0.0866, 0.1502, 0.8278], ["Se", "4e", 0.2115, 0.1222, 0.0961], ["Se", "4e", 0.3069, 0.03, 0.8164], ["O", "4e", 0.0479, 0.1996, 0.9457], ["O", "4e", 0.1032, 0.1355, 0.756], ["O", "4e", 0.1763, 0.5974, 0.215], ["O", "4e", 0.2089, 0.5313, 0.5419], ["O", "4e", 0.3098, 0.6093, 0.8032], ["O", "4e", 0.3217, 0.6967, 0.0673], ["O", "4e", 0.3851, 0.1025, 0.7346], ["O", "4e", 0.4268, 0.1752, 0.1279]], "relaxed_in": "r²SCAN", "starting_structure": "a calculated one from the Materials Project"}, "ground_state": {"method": "r²SCAN", "program": "dft", "energy_above_hull_meV_per_atom": 0, "magnetic_order": "none"}, "notes_on_the_results": {"notes": ["The DFT code has no result, since this run didn't finish.", "The remaining notes are on the crystal's structure and ground state.", "The ground state's band edges weren't searched for again with spin–orbit coupling, so its gap with that may be too wide."]}, "run_times": {"this_calculation": ["r²SCAN single point with Bader charges, stopped by an error, 3 runs (52 atoms, 54 k-points): 3.4 to 14 min each on 16 vCPUs (Intel Xeon), summing to 22 min."]}}